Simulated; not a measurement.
{"material": "Pb(111) on RhSi(001) (FeSi structure)", "family": "metal films on silicides and a germanide", "design": {"metal": "Pb(111)", "substrate": "RhSi(001)"}, "interface": "Pb(111) on RhSi(001) (FeSi structure)", "metal_structure": "fcc", "model": "A clean film on a clean face, at 0 K. It is strained to a common cell with at least six of its atoms to a layer, and never to a smaller one or a multiple of that, even where the two lattices match, so it usually meets the face at many different sites. The work of adhesion is the work to part them, or twice the metal's surface energy if that is less. The contact angle follows from it by the Young–Dupré equation.", "method": "r²SCAN+rVV10 with PAW at 450 eV, in the DFT code. The learned potential PET-MAD searched for the face's reconstruction and the film's placing, and DFT relaxed the lowest that it found, with the ceramic's lower half held and the film's outer layers rigid. There is no dipole correction. Each material's crystal and surface energy, and an insulator's band edges, were calculated once beforehand, and aren't among this design's timed runs.", "check_against_measurements": {"summary": "No measurement of wetting was found for these crystals, so the values are unchecked. On insulating oxides and halides, the same method's changes were 0.73 J/m² off, against 0.84 for predicting none.", "properties": {}}, "work_of_adhesion_J_per_m2": 0.93, "work_to_part_J_per_m2": 1.44, "work_to_part_before_sides_relax_J_per_m2": 1.75, "work_to_part_by_PET_MAD_J_per_m2": 1.18, "given_back_as_sides_relax_J_per_m2": {"film": 0.23, "ceramic": 0.09}, "contact_angle_degrees": 0, "metal_surface_energy_J_per_m2": 0.47, "ceramic_surface_energy_mean_of_both_faces_J_per_m2": 1.84, "first_layer_above_highest_ceramic_atom_angstrom": 2.26, "first_layer_to_nearest_ceramic_atom": {"Pb–Rh": {"least_angstrom": 2.76, "mean_angstrom": 2.96, "film_atoms": 12, "film_atoms_near_the_least": 10, "near_means_within_angstrom": 0.35}, "Pb–Si": {"least_angstrom": 2.82, "mean_angstrom": 3.09, "film_atoms": 12, "film_atoms_near_the_least": 8, "near_means_within_angstrom": 0.35}}, "in_the_top_angstrom_of_a_cell_of_the_bare_face": "2 Rh and 2 Si", "area_angstrom2": 131.0, "film_principal_strains": [0.0488, -0.0206], "angle_as_laid_between_film_shortest_in_plane_bond_and_face_shortest_repeat_degrees": 0.0, "k_mesh": [3, 2, 1], "crystals": ["RhSi is indexed in P213, with a = 4.672 Å, as DFT relaxed it. It started from the Materials Project's entry mp-1483, which PET-MAD relaxed first."], "structure_relaxed_by_PET_MAD": {"cell_angstrom": [[4.672, 9.345, 0.0], [-9.345, 9.345, 0.0], [0.0, 0.0, 29.947]], "elements": ["Rh", "Rh", "Rh", "Rh", "Rh", "Rh", "Si", "Si", "Si", "Si", "Si", "Si", "Si", "Si", "Si", "Si", "Si", "Si", "Rh", "Rh", "Rh", "Rh", "Rh", "Rh", "Rh", "Rh", "Rh", "Rh", "Rh", "Rh", "Si", "Si", "Si", "Si", "Si", "Si", "Si", "Si", "Si", "Si", "Si", "Si", "Rh", "Rh", "Rh", "Rh", "Rh", "Rh", "Rh", "Rh", "Rh", "Rh", "Rh", "Rh", "Si", "Si", "Si", "Si", "Si", "Si", "Si", "Si", "Si", "Si", "Si", "Si", "Rh", "Rh", "Rh", "Rh", "Rh", "Rh", "Rh", "Rh", "Rh", "Rh", "Rh", "Rh", "Si", "Si", "Si", "Si", "Si", "Si", "Si", "Si", "Si", "Si", "Si", "Si", "Rh", "Rh", "Rh", "Rh", "Rh", "Rh", "Pb", "Pb", "Pb", "Pb", "Pb", "Pb", "Pb", "Pb", "Pb", "Pb", "Pb", "Pb", "Pb", "Pb", "Pb", "Pb", "Pb", "Pb", "Pb", "Pb", "Pb", "Pb", "Pb", "Pb", "Pb", "Pb", "Pb", "Pb", "Pb", "Pb", "Pb", "Pb", "Pb", "Pb", "Pb", "Pb", "Pb", "Pb", "Pb", "Pb", "Pb", "Pb", "Pb", "Pb", "Pb", "Pb", "Pb", "Pb"], "positions_angstrom": [[-3.872, 5.392, 5.5], [-3.872, 10.064, 5.5], [-3.872, 14.736, 5.5], [-8.545, 10.064, 5.5], [0.8, 5.392, 5.5], [0.8, 10.064, 5.5], [-3.092, 7.663, 5.532], [-3.092, 12.335, 5.532], [-3.092, 17.008, 5.532], [-7.764, 12.335, 5.532], [1.581, 7.663, 5.532], [1.581, 12.335, 5.532], [-1.546, 5.428, 6.176], [-1.546, 10.1, 6.176], [-1.546, 14.773, 6.176], [-6.218, 10.1, 6.176], [-6.218, 14.773, 6.176], [3.127, 10.1, 6.176], [-0.74, 7.736, 6.316], [-0.74, 12.408, 6.316], [-5.412, 7.736, 6.316], [-5.412, 12.408, 6.316], [-5.412, 17.081, 6.316], [-0.74, 3.064, 6.316], [-3.039, 8.623, 7.76], [-3.04, 13.295, 7.76], [-7.712, 8.623, 7.76], [1.633, 3.95, 7.76], [1.633, 8.623, 7.76], [-3.039, 3.95, 7.76], [-3.93, 6.275, 7.733], [-3.93, 10.948, 7.733], [-3.93, 15.62, 7.733], [0.742, 1.603, 7.733], [0.742, 6.275, 7.733], [0.742, 10.948, 7.733], [-0.737, 8.608, 8.598], [-0.737, 13.28, 8.598], [-5.41, 8.608, 8.598], [-5.41, 13.28, 8.598], [3.935, 8.608, 8.598], [-0.737, 3.935, 8.598], [-1.622, 6.295, 8.622], [-1.622, 10.967, 8.622], [-6.295, 6.295, 8.622], [-6.295, 10.967, 8.622], [3.05, 6.295, 8.622], [-1.622, 1.622, 8.622], [-3.959, 5.411, 10.066], [-3.963, 10.072, 10.062], [-3.962, 14.759, 10.058], [-8.632, 10.082, 10.068], [0.714, 5.415, 10.063], [0.709, 10.07, 10.068], [-3.07, 7.755, 10.097], [-3.069, 12.43, 10.062], [-7.743, 7.761, 10.085], [-7.749, 12.429, 10.085], [1.593, 7.753, 10.087], [-3.071, 3.081, 10.067], [-1.603, 5.428, 10.951], [-1.604, 10.087, 10.953], [-1.601, 14.773, 10.943], [-6.287, 10.093, 10.952], [-6.28, 14.777, 10.955], [3.055, 10.094, 10.934], [-0.719, 7.729, 10.969], [-0.71, 12.4, 10.936], [-5.388, 7.724, 10.969], [-5.384, 12.411, 10.932], [-5.393, 17.089, 10.954], [-0.715, 3.074, 10.929], [-3.069, 8.664, 12.414], [-3.06, 13.343, 12.377], [-7.739, 8.663, 12.409], [1.629, 3.99, 12.385], [1.575, 8.649, 12.432], [-3.063, 3.994, 12.392], [-3.906, 6.317, 12.521], [-3.898, 10.999, 12.402], [-3.912, 15.615, 12.457], [-8.562, 10.984, 12.537], [0.773, 6.274, 12.515], [0.754, 10.963, 12.505], [-0.742, 8.692, 13.227], [-0.685, 13.362, 13.137], [-5.423, 8.668, 13.224], [-5.384, 13.34, 13.196], [3.932, 8.758, 13.152], [-0.707, 3.977, 13.178], [-1.548, 6.293, 13.335], [-1.568, 11.019, 13.315], [-6.246, 6.309, 13.352], [-6.194, 10.997, 13.304], [3.158, 6.333, 13.332], [-1.559, 1.66, 13.245], [0.822, 19.642, 15.274], [3.02, 16.954, 15.943], [4.988, 14.102, 15.763], [-2.54, 20.351, 15.917], [-0.422, 16.549, 15.928], [1.564, 13.833, 15.312], [3.427, 10.862, 16.002], [-3.771, 16.983, 15.262], [2.246, 22.942, 15.404], [4.45, 20.138, 15.853], [6.465, 17.29, 15.394], [-1.039, 23.602, 15.924], [0.821, 22.124, 18.759], [2.751, 19.126, 18.701], [4.807, 15.994, 18.697], [-2.673, 22.174, 18.752], [-0.742, 19.039, 18.546], [1.302, 15.87, 18.797], [3.17, 12.911, 18.631], [-4.161, 18.983, 18.675], [-2.276, 15.882, 18.693], [-0.364, 12.863, 18.613], [6.313, 19.079, 18.745], [-1.087, 25.355, 18.72], [0.598, 24.176, 21.587], [2.545, 21.061, 21.587], [4.492, 17.946, 21.587], [6.439, 14.831, 21.587], [-0.959, 21.061, 21.587], [0.988, 17.946, 21.587], [2.934, 14.831, 21.587], [4.881, 11.716, 21.587], [-2.517, 17.946, 21.587], [-0.57, 14.831, 21.587], [1.377, 11.716, 21.587], [3.324, 8.601, 21.587], [0.858, 20.022, 24.447], [2.804, 16.907, 24.447], [4.751, 13.792, 24.447], [-2.647, 20.022, 24.447], [-0.7, 16.907, 24.447], [1.247, 13.792, 24.447], [3.194, 10.678, 24.447], [-4.204, 16.907, 24.447], [2.415, 23.137, 24.447], [4.362, 20.022, 24.447], [6.309, 16.907, 24.447], [-1.089, 23.137, 24.447]]}, "structure_relaxed_by_DFT": {"cell_angstrom": [[4.672, 9.345, 0.0], [-9.345, 9.345, 0.0], [0.0, 0.0, 29.947]], "elements": ["Rh", "Rh", "Rh", "Rh", "Rh", "Rh", "Si", "Si", "Si", "Si", "Si", "Si", "Si", "Si", "Si", "Si", "Si", "Si", "Rh", "Rh", "Rh", "Rh", "Rh", "Rh", "Rh", "Rh", "Rh", "Rh", "Rh", "Rh", "Si", "Si", "Si", "Si", "Si", "Si", "Si", "Si", "Si", "Si", "Si", "Si", "Rh", "Rh", "Rh", "Rh", "Rh", "Rh", "Rh", "Rh", "Rh", "Rh", "Rh", "Rh", "Si", "Si", "Si", "Si", "Si", "Si", "Si", "Si", "Si", "Si", "Si", "Si", "Rh", "Rh", "Rh", "Rh", "Rh", "Rh", "Rh", "Rh", "Rh", "Rh", "Rh", "Rh", "Si", "Si", "Si", "Si", "Si", "Si", "Si", "Si", "Si", "Si", "Si", "Si", "Rh", "Rh", "Rh", "Rh", "Rh", "Rh", "Pb", "Pb", "Pb", "Pb", "Pb", "Pb", "Pb", "Pb", "Pb", "Pb", "Pb", "Pb", "Pb", "Pb", "Pb", "Pb", "Pb", "Pb", "Pb", "Pb", "Pb", "Pb", "Pb", "Pb", "Pb", "Pb", "Pb", "Pb", "Pb", "Pb", "Pb", "Pb", "Pb", "Pb", "Pb", "Pb", "Pb", "Pb", "Pb", "Pb", "Pb", "Pb", "Pb", "Pb", "Pb", "Pb", "Pb", "Pb"], "positions_angstrom": [[-3.872, 5.392, 5.5], [-3.872, 10.064, 5.5], [-3.872, 14.736, 5.5], [-8.545, 10.064, 5.5], [0.8, 5.392, 5.5], [0.8, 10.064, 5.5], [-3.092, 7.663, 5.532], [-3.092, 12.335, 5.532], [-3.092, 17.008, 5.532], [-7.764, 12.335, 5.532], [1.581, 7.663, 5.532], [1.581, 12.335, 5.532], [-1.546, 5.428, 6.176], [-1.546, 10.1, 6.176], [-1.546, 14.773, 6.176], [-6.218, 10.1, 6.176], [-6.218, 14.773, 6.176], [3.127, 10.1, 6.176], [-0.74, 7.736, 6.316], [-0.74, 12.408, 6.316], [-5.412, 7.736, 6.316], [-5.412, 12.408, 6.316], [-5.412, 17.081, 6.316], [-0.74, 3.064, 6.316], [-3.039, 8.623, 7.76], [-3.04, 13.295, 7.76], [-7.712, 8.623, 7.76], [1.633, 3.95, 7.76], [1.633, 8.623, 7.76], [-3.039, 3.95, 7.76], [-3.93, 6.275, 7.733], [-3.93, 10.948, 7.733], [-3.93, 15.62, 7.733], [0.742, 1.603, 7.733], [0.742, 6.275, 7.733], [0.742, 10.948, 7.733], [-0.737, 8.608, 8.598], [-0.737, 13.28, 8.598], [-5.41, 8.608, 8.598], [-5.41, 13.28, 8.598], [3.935, 8.608, 8.598], [-0.737, 3.935, 8.598], [-1.622, 6.295, 8.622], [-1.622, 10.967, 8.622], [-6.295, 6.295, 8.622], [-6.295, 10.967, 8.622], [3.05, 6.295, 8.622], [-1.622, 1.622, 8.622], [-3.966, 5.418, 10.067], [-3.967, 10.084, 10.061], [-3.97, 14.765, 10.061], [-8.632, 10.089, 10.071], [0.717, 5.419, 10.064], [0.703, 10.08, 10.068], [-3.074, 7.751, 10.104], [-3.078, 12.426, 10.076], [-7.747, 7.76, 10.101], [-7.746, 12.428, 10.096], [1.596, 7.753, 10.098], [-3.078, 3.077, 10.074], [-1.59, 5.437, 10.947], [-1.6, 10.098, 10.954], [-1.597, 14.786, 10.944], [-6.274, 10.098, 10.958], [-6.272, 14.784, 10.966], [3.066, 10.099, 10.931], [-0.709, 7.721, 10.968], [-0.716, 12.396, 10.934], [-5.393, 7.727, 10.961], [-5.388, 12.41, 10.933], [-5.395, 17.084, 10.954], [-0.72, 3.064, 10.919], [-3.037, 8.674, 12.367], [-3.038, 13.358, 12.344], [-7.719, 8.677, 12.382], [1.642, 3.992, 12.365], [1.603, 8.675, 12.393], [-3.032, 4.015, 12.35], [-3.903, 6.32, 12.5], [-3.892, 10.993, 12.416], [-3.912, 15.616, 12.463], [-8.565, 10.974, 12.534], [0.783, 6.282, 12.479], [0.74, 10.962, 12.512], [-0.729, 8.719, 13.216], [-0.666, 13.375, 13.126], [-5.394, 8.681, 13.222], [-5.367, 13.334, 13.202], [3.956, 8.769, 13.16], [-0.692, 3.954, 13.169], [-1.534, 6.298, 13.339], [-1.578, 11.055, 13.32], [-6.244, 6.31, 13.346], [-6.195, 11.011, 13.29], [3.141, 6.358, 13.331], [-1.576, 1.674, 13.235], [0.75, 19.712, 15.295], [3.07, 17.02, 15.881], [5.093, 14.316, 15.597], [-2.56, 20.363, 15.861], [-0.314, 16.571, 15.812], [1.657, 13.861, 15.259], [3.532, 10.947, 15.957], [-3.728, 16.969, 15.248], [2.26, 22.932, 15.356], [4.507, 20.12, 15.754], [6.513, 17.392, 15.334], [-0.895, 23.622, 15.856], [0.799, 22.141, 18.751], [2.781, 19.107, 18.614], [4.761, 15.946, 18.619], [-2.73, 22.212, 18.665], [-0.798, 19.09, 18.444], [1.253, 15.901, 18.731], [3.096, 12.942, 18.569], [-4.181, 18.997, 18.71], [-2.266, 15.911, 18.58], [-0.469, 12.892, 18.566], [6.287, 19.094, 18.702], [-1.154, 25.357, 18.629], [0.601, 24.191, 21.419], [2.548, 21.076, 21.419], [4.495, 17.961, 21.419], [6.442, 14.846, 21.419], [-0.956, 21.076, 21.419], [0.991, 17.961, 21.419], [2.938, 14.846, 21.419], [4.884, 11.731, 21.419], [-2.514, 17.961, 21.419], [-0.567, 14.846, 21.419], [1.38, 11.731, 21.419], [3.327, 8.616, 21.419], [0.861, 20.037, 24.279], [2.808, 16.922, 24.279], [4.754, 13.807, 24.279], [-2.644, 20.037, 24.279], [-0.697, 16.922, 24.279], [1.25, 13.807, 24.279], [3.197, 10.692, 24.279], [-4.201, 16.922, 24.279], [2.418, 23.152, 24.279], [4.365, 20.037, 24.279], [6.312, 16.922, 24.279], [-1.086, 23.152, 24.279]]}, "work_of_adhesion_is_capped": "The calculated work to part is larger than the metal's own work of cohesion, so the work of adhesion is the latter. The work to part is the interface's, and a margin of under about 0.1 J/m² doesn't settle which would break first.", "run_times": ["search of a film's placings with PET-MAD (144 atoms): 75 s on 16 vCPUs (Intel Xeon).", "r²SCAN+rVV10 relaxation of a slab, 5 runs (48 to 144 atoms): 36 to 950 s each on 16 vCPUs (Intel Xeon)."]}